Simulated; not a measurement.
{"formula": "Zr6Co23", "space_group": "Fm-3m", "property": "orbital make-up of the electronic states", "method": {"name": "r²SCAN, with Löwdin's projections of the states", "program": "our DFT code", "known_error": "In our tests on 61 crystals, our DFT code and VASP agreed within 0.05 eV on a centre and 1 point on a share nine times in ten, but another choice of orbitals often changes a share by 10 to 60% of itself, and typically moves a centre by 0.1 eV, or by 0.3 for an early metal's d and 0.7 for a metal's p."}, "notes": ["Our DFT code projects the states on free atoms' orbitals, made orthogonal by Löwdin's method, and our own script averages over energy, so counts and shares are approximate.", "A shell's centre is the mean energy of the middle 80% of its filled states, over all its element's atoms, and its marks are the means around their 10% and 90% points. Its count includes its share of the bonds, so a formally empty shell has one too.", "Energies are from the Fermi level, and states are counted down to −12 eV, or −17 for Zr 4d. A shell may have gaps between its marks, so its centre is a mean and needn't be a level. Weight in a distant band can pull a mark far out, and the centre too.", "Densities of states are of both spins, and are converged to about 5%, except beside narrow peaks and in dips. Those at the Fermi level are averaged over about 0.1 eV, so beside a steep edge they take in its tail.", "The rest of the states lies in shells that aren't named, such as most elements' outer s, or in no orbital, as between the atoms. Most metals' empty p shells aren't projected on, so their neighbours' counts and shares take in part of that weight.", "The remaining notes are on the crystal's structure and ground state.", "r²SCAN can give a metal moments that are too large, or that the real one lacks, and can choose the wrong order."], "values": {"filled_shells": {"Zr 4d": {"electrons_per_atom": 3.2, "centre_eV": -2.4, "lower_mark_eV": -4.9, "upper_mark_eV": -0.5}, "Co 3d": {"electrons_per_atom": 7.8, "centre_eV": -2.75, "lower_mark_eV": -4.7, "upper_mark_eV": -0.9}}, "states_at_the_fermi_level_per_eV_per_atom": 0.68, "mean_states_per_eV_per_atom_in_ranges_from_the_fermi_level": {"−1.5 to 0 eV": 0.94, "−0.3 to 0 eV": 0.8, "0 to 0.3 eV": 0.74, "0 to 1.5 eV": 1.05}, "shares_at_the_fermi_level_percent": {"Co 3d": 69, "Zr 4d": 19, "the rest": 12}, "states_at_the_fermi_level_per_eV_per_atom_of_its_element": {"Zr 4d": 0.62, "Co 3d": 0.58}}, "structure": {"cell": {"a": 11.482}, "sites": [["Zr", "24e", 0.2884, 0, 0], ["Co", "4a", 0, 0, 0], ["Co", "24d", 0, 0.25, 0.25], ["Co", "32f", 0.1221, 0.1221, 0.1221], ["Co", "32f", 0.3259, 0.3259, 0.3259]], "relaxed_in": "r²SCAN", "starting_structure": "a measured one from the Crystallography Open Database"}, "ground_state": {"method": "r²SCAN", "program": "our DFT code", "energy_above_hull_meV_per_atom": 0, "magnetic_order": "ferromagnetic"}, "notes_on_the_results": {"notes": ["Within 1.5 eV of the Fermi level the density of states, per eV and atom and averaged over about 0.1 eV, is highest (1.47) at +0.70 eV. Within 1.5 eV of the Fermi level it is lowest (0.65) at +0.05 eV."]}, "run_times": {"this_property": ["Our DFT code, r²SCAN single point with density of states (29 atoms, 6×6×6 k-mesh, 10×10×10 k-mesh for the density of states, spin-polarised): 2.5 min on 16 vCPUs (AMD EPYC)."]}}